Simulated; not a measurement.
{"formula": "Cu2CdSnTe4", "space_group": "I-42m", "property": "Seebeck coefficient against doping and temperature", "of": {"carriers": "electrons"}, "method": {"name": "Boltzmann equation at a constant relaxation time, on HSE06's bands with spin–orbit coupling, as our own script fitted them to its levels and r²SCAN's", "program": "The DFT code and BoltzTraP2 26.3.1", "known_error": "In our tests on five undoped semimetals at 300 K, it had the wrong sign in two, and missed the measured coefficients by 8 to 79 μV/K, while it gave another, Fe₂VAl, a false gap of about 1 eV. In our tests on 16 doped crystals with gaps under 1 eV in r²SCAN, it missed 66 measured coefficients by 20 μV/K in the median, and nine in ten by under 70."}, "notes": ["BoltzTraP2 interpolated the bands from 174 k-points that symmetry leaves distinct, and misses further points near the edges by about 2 meV.", "The undoped values hang on the gap, and the coefficient above all on the assumption that electrons and holes have the same relaxation time. At 300 K they hold only for a perfect crystal, since a real one's defects can outnumber so few carriers.", "Each mass is that of one parabolic band with as many electrons and the same conductivity or Seebeck coefficient. Those are of the electrons alone, and count the undoped crystal's own among them.", "The values without an axis are for grains of all orientations side by side.", "While one sign of carrier conducts, the coefficient depends on how the relaxation time changes with energy, and not on its length. The second set of values has scattering in proportion to the density of states, which in doped crystals missed measurements by more, nearly always falling short, and sometimes had the wrong sign.", "The highest power factor is sought among the dopings of 10¹⁷ to 10²¹ per cm³ that give the coefficient the carriers' own sign, and leave the Fermi level within 0.5 eV of the gap.", "Doping only moves the Fermi level in the static crystal's bands, which is crude at 10²¹ per cm³. Phonon drag and polarons are left out, and whether the crystal can be so doped or so heated isn't calculated.", "The remaining notes are on the crystal's structure and ground state.", "r²SCAN+rVV10 puts Cu's and Ag's filled d levels too high, so such a compound's gap is typically 0.6 to 1.1 eV too narrow, and can close.", "With spin–orbit coupling a gap in r²SCAN+rVV10 is usually too narrow, so it needn't be nearer the real one than the gap without."], "caution": "Some of these results are doubtful; see the notes after them.", "values": {"net_doping_per_cm3": [1e+18, 1e+19, 1e+20, 1e+21], "seebeck_coefficient_microvolt_per_K": {"300 K": [-371, -183, -57, null], "600 K": [-444, -270, -108, -40], "900 K": [-201, -310, -154, -56]}, "seebeck_coefficient_with_scattering_by_density_of_states_microvolt_per_K": {"300 K": [-320, -136, -22, null], "600 K": [-392, -210, -51, 50], "900 K": [-249, -249, -82, 46]}, "seebeck_coefficient_by_axis_microvolt_per_K": {"a": {"300 K": [-374, -186, -58, null], "600 K": [-449, -273, -112, -48], "900 K": [-217, -316, -160, -66]}, "c": {"300 K": [-365, -178, -54, null], "600 K": [-435, -263, -101, -7], "900 K": [-166, -296, -140, -20]}}, "conductivity_over_relaxation_time_1e18_per_ohm_m_s": {"300 K": [0.13, 1.3, 11, null], "600 K": [0.12, 1.2, 10, 43], "900 K": [0.32, 1.1, 8.8, 40]}, "conductivity_over_relaxation_time_by_axis_1e18_per_ohm_m_s": {"a": {"300 K": [0.13, 1.3, 11, null], "600 K": [0.13, 1.2, 11, 51], "900 K": [0.33, 1.1, 9.3, 47]}, "c": {"300 K": [0.13, 1.3, 10, null], "600 K": [0.12, 1.1, 9.1, 26], "900 K": [0.31, 0.98, 7.7, 25]}}, "undoped_seebeck_coefficient_microvolt_per_K": {"300 K": -298, "600 K": -172, "900 K": -108}, "undoped_seebeck_coefficient_with_scattering_by_density_of_states_microvolt_per_K": {"300 K": -320, "600 K": -277, "900 K": -200}, "undoped_seebeck_coefficient_by_axis_microvolt_per_K": {"a": {"300 K": -314, "600 K": -190, "900 K": -127}, "c": {"300 K": -268, "600 K": -136, "900 K": -69}}, "undoped_conductivity_over_relaxation_time_1e18_per_ohm_m_s": {"300 K": 7.1e-05, "600 K": 0.03, "900 K": 0.29}, "undoped_conductivity_over_relaxation_time_by_axis_1e18_per_ohm_m_s": {"a": {"300 K": 7e-05, "600 K": 0.03, "900 K": 0.3}, "c": {"300 K": 7.4e-05, "600 K": 0.03, "900 K": 0.28}}, "undoped_carriers_of_each_sign_per_cm3": {"300 K": 350000000000000.0, "600 K": 1.7e+17, "900 K": 1.8e+18}, "fermi_level_above_the_conduction_band_bottom_eV": {"300 K": [-0.05, 0.03, 0.18, null], "600 K": [-0.15, -0.02, 0.16, 0.49], "900 K": [-0.22, -0.1, 0.12, 0.46]}, "conductivity_mass_in_electron_masses": {"300 K": [0.21, 0.22, 0.26, null], "600 K": [0.24, 0.24, 0.28, 0.66], "900 K": [0.27, 0.28, 0.32, 0.71]}, "seebeck_mass_in_electron_masses": {"300 K": [0.39, 0.38, 0.42, null], "600 K": [0.4, 0.4, 0.43, 0.67], "900 K": [0.43, 0.43, 0.46, 0.64]}, "highest_power_factor_over_relaxation_time_1e10_W_per_m_K2_s": {"300 K": 4.6, "600 K": 12, "900 K": 21}, "doping_at_that_power_factor_per_cm3": {"300 K": 2e+19, "600 K": 6e+19, "900 K": 1e+20}, "seebeck_coefficient_at_that_power_factor_microvolt_per_K": {"300 K": -135, "600 K": -142, "900 K": -147}, "gap_of_these_bands_eV": 0.51}, "structure": {"cell": {"a": 6.218, "c": 12.3}, "sites": [["Cu", "4d", 0, 0.5, 0.25], ["Cd", "2a", 0, 0, 0], ["Sn", "2b", 0, 0, 0.5], ["Te", "8i", 0.2479, 0.2479, 0.358]], "relaxed_in": "r²SCAN+rVV10", "starting_structure": "a calculated one from the Materials Project"}, "ground_state": {"method": "r²SCAN+rVV10", "program": "dft", "energy_above_hull_meV_per_atom": 12, "magnetic_order": "none"}, "notes_on_the_results": {"notes": ["The bands are r²SCAN's, corrected by a fit to HSE06's own levels at 59 k-points. Near the edges the fit misses a point that is left out of it by about 15 meV, on average.", "The bands have a gap of 0.51 eV, against a gap of 0.03 eV in r²SCAN with spin–orbit coupling. HSE06 was made self-consistent on a thin k-mesh, which can widen a narrow gap by about 0.05 eV.", "Within 0.3 eV of their bottom, the conduction bands have minima at Γ (one valley) and at the zone-boundary point k = (0.5, 0.5, 0) (2 valleys). Here k is in the reciprocal axes of the conventional cell. Valleys with a barrier of under 15 meV between them count as one.", "The undoped crystal's own electrons and holes change the coefficient by 10 μV/K or more up to 10¹⁸ per cm³ at 600 K and up to 10¹⁹ at 900 K, and the second set's often at heavier doping and lower temperature too. Those values hang on the gap, and on giving electrons and holes the same relaxation time.", "A null Seebeck coefficient at one doping is where the Fermi level would lie over 0.5 eV beyond the gap, which wasn't calculated."]}, "run_times": {"this_property": ["r²SCAN single point, 2 runs (8 atoms): 7 s (36 k-points) and 15 s (144 k-points) on 4 vCPUs (AMD EPYC).", "r²SCAN single point with band energies, 3 runs (8 atoms, 5×5×5 k-mesh): from 12 s (bands at 7 k-points) to 30 s (bands at 61 k-points) on 4 vCPUs (AMD EPYC), summing to 54 s.", "r²SCAN+SOC single point with band energies, 6 runs (8 atoms, 75 k-points): from 29 s (bands at 22 k-points) to 62 s (bands at 68 k-points) on 16 vCPUs, summing to 4.3 min.", "r²SCAN+SOC single point with band energies, 2 runs (8 atoms, 75 k-points, bands at 5 k-points): 47 to 48 s each on 4 vCPUs (AMD EPYC).", "Gaussian-process model of a hybrid's correction to the bands, 5 runs: 1 to 4 s each on 4 vCPUs (AMD EPYC), summing to 11 s.", "HSE06+SOC single point with band energies, 4 runs (8 atoms, 16 k-points, light settings): from 5.1 min (bands at 12 k-points) to 16 min (bands at 18 k-points) on 16 vCPUs (AMD EPYC), summing to 32 min.", "BoltzTraP2, band interpolation and Boltzmann transport (8 atoms, 8 bands, 174 irreducible k-points): 6 s on 4 vCPUs (AMD EPYC).", "BoltzTraP2, band interpolation and search for valleys (8 atoms, 8 bands, 174 irreducible k-points): 6 s on 4 vCPUs (AMD EPYC).", "Together these used 9.9 vCPU-hours."]}}